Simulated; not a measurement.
{"formula": "AgNb3O8", "space_group": "Ibam", "property": "Seebeck coefficient against doping and temperature", "of": {"carriers": "holes"}, "method": {"name": "Boltzmann equation at a constant relaxation time, on HSE06's bands with spin–orbit coupling, as our own script fitted them to its levels and r²SCAN's", "program": "The DFT code and BoltzTraP2 26.3.1", "known_error": "In our only tests with gaps over 1 eV in r²SCAN, on three oxides and TiCoSb, whose gaps reach 2.2 eV, it fell short of all 14 measured coefficients, typically by a third."}, "notes": ["BoltzTraP2 interpolated the bands from 134 k-points that symmetry leaves distinct, and misses further points near the edges by about 1 meV.", "Each mass is that of one parabolic band with as many holes and the same conductivity or Seebeck coefficient.", "The values without an axis are for grains of all orientations side by side.", "While one sign of carrier conducts, the coefficient depends on how the relaxation time changes with energy, and not on its length. The second set of values has scattering in proportion to the density of states, which in doped crystals missed measurements by more, nearly always falling short, and sometimes had the wrong sign.", "Doping only moves the Fermi level in the static crystal's bands, which is crude at 10²¹ per cm³. Phonon drag and polarons are left out, and whether the crystal can be so doped or so heated isn't calculated.", "The remaining notes are on the crystal's structure and ground state.", "The measured crystal that matches it was made under high pressure, and may be only metastable at normal pressure.", "A real form can lie above another if it is made at high pressure or temperature. DFT can also misrank two forms, as r²SCAN puts rutile above anatase, and hcp Co above bcc.", "r²SCAN puts Cu's and Ag's filled d levels too high, so such a compound's gap is typically 0.8 to 1.5 eV too narrow, and can close."], "caution": "Some of these results are doubtful; see the notes after them.", "values": {"net_doping_per_cm3": [1e+18, 1e+19, 1e+20, 1e+21], "seebeck_coefficient_microvolt_per_K": {"300 K": [738, 539, 341, 150], "600 K": [798, 599, 401, 203], "900 K": [820, 622, 423, 223]}, "seebeck_coefficient_with_scattering_by_density_of_states_microvolt_per_K": {"300 K": [695, 496, 299, 109], "600 K": [761, 563, 364, 170], "900 K": [800, 601, 403, 206]}, "seebeck_coefficient_by_axis_microvolt_per_K": {"a": {"300 K": [734, 535, 337, 142], "600 K": [792, 594, 395, 198], "900 K": [825, 627, 428, 230]}, "b": {"300 K": [737, 538, 340, 151], "600 K": [799, 601, 402, 204], "900 K": [820, 622, 423, 222]}, "c": {"300 K": [743, 544, 346, 154], "600 K": [799, 600, 402, 202], "900 K": [817, 619, 420, 219]}}, "conductivity_over_relaxation_time_1e18_per_ohm_m_s": {"300 K": [0.0069, 0.069, 0.7, 7.3], "600 K": [0.0065, 0.065, 0.64, 6.2], "900 K": [0.0054, 0.054, 0.53, 5.1]}, "conductivity_over_relaxation_time_by_axis_1e18_per_ohm_m_s": {"a": {"300 K": [0.0037, 0.037, 0.38, 3.9], "600 K": [0.0033, 0.033, 0.33, 3.1], "900 K": [0.0027, 0.027, 0.27, 2.6]}, "b": {"300 K": [0.012, 0.12, 1.2, 12], "600 K": [0.011, 0.11, 1.1, 11], "900 K": [0.0093, 0.093, 0.92, 8.8]}, "c": {"300 K": [0.0052, 0.052, 0.53, 5.7], "600 K": [0.005, 0.05, 0.5, 4.9], "900 K": [0.0041, 0.041, 0.41, 3.9]}}, "fermi_level_below_the_valence_band_top_eV": {"300 K": [-0.16, -0.1, -0.04, 0.04], "600 K": [-0.37, -0.25, -0.13, 0.01], "900 K": [-0.6, -0.42, -0.24, -0.05]}, "conductivity_mass_in_electron_masses": {"300 K": [4.1, 4.1, 4.0, 3.8], "600 K": [4.4, 4.4, 4.4, 4.5], "900 K": [5.2, 5.2, 5.3, 5.5]}, "seebeck_mass_in_electron_masses": {"300 K": [6.6, 6.6, 6.6, 6.1], "600 K": [5.3, 5.3, 5.2, 4.9], "900 K": [4.2, 4.2, 4.2, 3.9]}, "highest_power_factor_over_relaxation_time_1e10_W_per_m_K2_s": {"300 K": 17, "600 K": 26, "900 K": 25}, "doping_at_that_power_factor_per_cm3": {"300 K": 1e+21, "600 K": 1e+21, "900 K": 1e+21}, "seebeck_coefficient_at_that_power_factor_microvolt_per_K": {"300 K": 153, "600 K": 203, "900 K": 223}, "gap_of_these_bands_eV": 3.0}, "structure": {"cell": {"a": 7.396, "b": 10.359, "c": 7.048}, "sites": [["Ag", "4a", 0, 0, 0.25], ["Nb", "4b", 0.5, 0, 0.25], ["Nb", "8j", 0.2453, 0.2338, 0], ["O", "8j", 0.0124, 0.1684, 0], ["O", "8j", 0.1097, 0.5744, 0], ["O", "16k", 0.1924, 0.3581, 0.1994]], "relaxed_in": "r²SCAN", "starting_structure": "a measured one from the Crystallography Open Database"}, "ground_state": {"method": "r²SCAN", "program": "dft", "energy_above_hull_meV_per_atom": 9, "magnetic_order": "none"}, "notes_on_the_results": {"notes": ["The bands are r²SCAN's, corrected by a fit to HSE06's own levels at 36 k-points. Near the edges the fit misses a point that is left out of it by about 2 meV, on average.", "The bands have a gap of 3.00 eV, against a gap of 1.86 eV in r²SCAN with spin–orbit coupling.", "Within 0.3 eV of their top, the valence bands have maxima at the zone-boundary point k = (0, 1, 0) (one valley) and at the zone-boundary point k = (0, 1, 0) (one valley, 0.02 eV lower). Here k is in the reciprocal axes of the conventional cell. Valleys with a barrier of under 15 meV between them count as one.", "The highest power factor is sought among the dopings of 10¹⁷ to 10²¹ per cm³ that give the coefficient the carriers' own sign, and leave the Fermi level within 0.5 eV of the gap. At 600 and 900 K it is still rising at one of those limits.", "The remaining notes are on the crystal's structure and ground state.", "The crystal lies 9 meV per atom above another structure of this formula, one built by analogy with a form of AgTa₃O₈, in space group P2_1/c."]}, "run_times": {"this_property": ["r²SCAN+SOC single point with band energies, 5 runs (24 atoms, 45 k-points): from 16 s (bands at 6 k-points) to 45 s (bands at 53 k-points) on 16 vCPUs (AMD EPYC), summing to 2.6 min.", "Gaussian-process model of a hybrid's correction to the bands, 3 runs: 1 to 2 s each on 4 vCPUs (Intel Xeon), summing to 5 s.", "HSE06+SOC single point with band energies, 4 runs (24 atoms, 16 k-points, light settings): from 71 s to 2.3 min (both of those: bands at 9 k-points) on 32 vCPUs (AMD EPYC), summing to 6.1 min.", "BoltzTraP2, band interpolation and Boltzmann transport (24 atoms, 15 bands, 134 irreducible k-points): 5 s on 4 vCPUs (Intel Xeon).", "BoltzTraP2, band interpolation and search for valleys (24 atoms, 15 bands, 134 irreducible k-points): 2 s on 4 vCPUs (Intel Xeon).", "Together these used 4.0 vCPU-hours."]}}